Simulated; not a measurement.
{"material": "amorphous Ti₀.₇Nb₀.₃O₁.₅₆N₀.₃₉ on GaN", "family": "amorphous insulators on GaN and silicon carbide", "design": {"channel": "GaN", "host": "Ti", "guest": "Nb", "share": 0.3, "nitrogen": 0.2}, "what": "one periodic stack of amorphous Ti₀.₇Nb₀.₃O₁.₅₆N₀.₃₉ and GaN(0001), with two interfaces", "formula": "Ga120Nb11Ti26H18N135O66", "method": "Quenched from the melt with the learned potential PET-MAD, and partly relaxed in r²SCAN with the channel's inner planes held. The barriers use this stack's line-up, HSE06 edges for the channel, and dielectric-dependent PBE0 edges for the vibrating glass. The channel is two mirrored halves, whose backs are capped with hydrogen and face each other across a gap.", "check_against_measurements": {"summary": "Barriers for holes were compared with 18 photoemission values from three groups, mostly of simple oxides on GaN. A change of insulator within one group's values was 0.63 eV off, against 1.03 eV for predicting no change, but among the metal oxides alone it was hardly better than predicting no change. Barriers for electrons failed the same check (1.6 eV off, no better than no change), and oxynitrides, the interface's own dipole and the other properties are unchecked.", "properties": {"barrier for holes": {"bar": "missed, with an error in a change of 0.63 eV, where 0.5 was allowed and predicting no change gives 1.03", "least_change_taken_as_resolved": "0.65 eV"}}, "failed": {"barrier for electrons": "an error in a change of 1.63 eV, against a bar of 0.50 and 1.60 for predicting no change"}}, "known_limit": "Against 12 measured cases on GaN and SiC, ten of this method's conduction edges were within about 0.8 eV, as often high as low. MgO's was about 3 eV too low, and that of an oxide of Al and Ti 1.5 eV too high. So a change in the barrier for electrons between insulators was no better than predicting none.", "caveats": ["By our own rule, a cell is partly crystallised if its cations' strongest Bragg peak is over half a perfect crystal's. Glassy ones have 0.15 to 0.4 of it, and some lie between.", "The hybrid's gaps of these glasses can miss those of real films by about 2 eV either way. Silica's is 9.9 eV against a measured 8.9 (Afanas'ev and Stesmans, 2000), and MgO's barriers on GaN are 2.3 eV for holes and 0.1 for electrons, against a measured 1.2 and 2.8 (Supardan and colleagues, 2019)."], "against_photoemission": "This very pair wasn't compared. In the check's TiO₂ on GaN, the insulator's conduction edge over the channel's valence edge is 0.53 eV above one group's measured value, and the barrier for holes is 0.34 eV above one group's measured value. Nitrogen moves the valence edge, and this design may miss by another amount.", "quench_ps": 13.8, "partly_crystallised": false, "strongest_bragg_peak_of_the_cations": 0.284, "barriers_ev": {"electrons": 0.013, "holes": 0.436}, "r2scan_gap_at_one_k_point_ev": 2.079, "largest_force_left_ev_angstrom": 0.086, "structure_from_learned_potential": {"lattice_angstrom": [[9.567, 5.524, 0.0], [-9.567, 5.524, 0.0], [0.0, 0.0, 44.854]], "sites_fractional": [["Ga", 0.9995, 0.4963, 0.6243], ["Ga", 0.1734, 0.8369, 0.6276], ["Ga", 0.0043, 0.9971, 0.6252], ["Ga", 0.1635, 0.3279, 0.6241], ["Ga", 0.333, 0.6676, 0.6284], ["Ga", 0.3435, 0.1681, 0.6252], ["Ga", 0.5031, 0.4984, 0.6247], ["Ga", 0.6639, 0.8288, 0.624], ["Ga", 0.5028, 0.9969, 0.622], ["Ga", 0.6705, 0.3354, 0.6272], ["Ga", 0.8402, 0.6687, 0.6253], ["Ga", 0.835, 0.1625, 0.6256], ["N", 0.1674, 0.6666, 0.6124], ["N", 0.3361, 0.9993, 0.6104], ["N", 0.1737, 0.1643, 0.6114], ["N", 0.3328, 0.4988, 0.6128], ["N", 0.4968, 0.827, 0.6098], ["N", 0.5063, 0.3353, 0.6106], ["N", 0.6708, 0.6651, 0.6114], ["N", 0.8351, 0.996, 0.6111], ["N", 0.6712, 0.1694, 0.6119], ["N", 0.834, 0.4998, 0.6111], ["N", 0.007, 0.8338, 0.6109], ["N", 0.9977, 0.3295, 0.61], ["Ga", 0.1673, 0.6673, 0.5685], ["Ga", 0.3326, 0.9995, 0.5674], ["Ga", 0.1678, 0.166, 0.5678], ["Ga", 0.3332, 0.5005, 0.5684], ["Ga", 0.4988, 0.8316, 0.567], ["Ga", 0.5011, 0.3334, 0.5675], ["Ga", 0.6677, 0.6664, 0.5677], ["Ga", 0.8338, 0.9997, 0.5676], ["Ga", 0.6681, 0.1682, 0.5679], ["Ga", 0.833, 0.4998, 0.5678], ["Ga", 0.0014, 0.8334, 0.5678], ["Ga", 0.9993, 0.3327, 0.5671], ["N", 0.0, 0.5, 0.5534], ["N", 0.1667, 0.8333, 0.5534], ["N", 0.0, 0.0, 0.5534], ["N", 0.1667, 0.3333, 0.5534], ["N", 0.3333, 0.6667, 0.5534], ["N", 0.3333, 0.1667, 0.5534], ["N", 0.5, 0.5, 0.5534], ["N", 0.6667, 0.8333, 0.5534], ["N", 0.5, 0.0, 0.5534], ["N", 0.6667, 0.3333, 0.5534], ["N", 0.8333, 0.6667, 0.5534], ["N", 0.8333, 0.1667, 0.5534], ["Ga", 0.0, 0.5, 0.5097], ["Ga", 0.1667, 0.8333, 0.5097], ["Ga", 0.0, 0.0, 0.5097], ["Ga", 0.1667, 0.3333, 0.5097], ["Ga", 0.3333, 0.6667, 0.5097], ["Ga", 0.3333, 0.1667, 0.5097], ["Ga", 0.5, 0.5, 0.5097], ["Ga", 0.6667, 0.8333, 0.5097], ["Ga", 0.5, 0.0, 0.5097], ["Ga", 0.6667, 0.3333, 0.5097], ["Ga", 0.8333, 0.6667, 0.5097], ["Ga", 0.8333, 0.1667, 0.5097], ["N", 0.1667, 0.6667, 0.4955], ["N", 0.3333, 1.0, 0.4955], ["N", 0.1667, 0.1667, 0.4955], ["N", 0.3333, 0.5, 0.4955], ["N", 0.5, 0.8333, 0.4955], ["N", 0.5, 0.3333, 0.4955], ["N", 0.6667, 0.6667, 0.4955], ["N", 0.8333, 1.0, 0.4955], ["N", 0.6667, 0.1667, 0.4955], ["N", 0.8333, 0.5, 0.4955], ["N", 0.0, 0.8333, 0.4955], ["N", 1.0, 0.3333, 0.4955], ["Ga", 0.1667, 0.6667, 0.4518], ["Ga", 0.3333, 1.0, 0.4518], ["Ga", 0.1667, 0.1667, 0.4518], ["Ga", 0.3333, 0.5, 0.4518], ["Ga", 0.5, 0.8333, 0.4518], ["Ga", 0.5, 0.3333, 0.4518], ["Ga", 0.6667, 0.6667, 0.4518], ["Ga", 0.8333, 1.0, 0.4518], ["Ga", 0.6667, 0.1667, 0.4518], ["Ga", 0.8333, 0.5, 0.4518], ["Ga", 0.0, 0.8333, 0.4518], ["Ga", 1.0, 0.3333, 0.4518], ["N", 0.0, 0.5, 0.4376], ["N", 0.1667, 0.8333, 0.4376], ["N", 0.0, 0.0, 0.4376], ["N", 0.1667, 0.3333, 0.4376], ["N", 0.3333, 0.6667, 0.4376], ["N", 0.3333, 0.1667, 0.4376], ["N", 0.5, 0.5, 0.4376], ["N", 0.6667, 0.8333, 0.4376], ["N", 0.5, 0.0, 0.4376], ["N", 0.6667, 0.3333, 0.4376], ["N", 0.8333, 0.6667, 0.4376], ["N", 0.8333, 0.1667, 0.4376], ["Ga", 0.0, 0.5, 0.3939], ["Ga", 0.1667, 0.8333, 0.3939], ["Ga", 0.0, 0.0, 0.3939], ["Ga", 0.1667, 0.3333, 0.3939], ["Ga", 0.3333, 0.6667, 0.3939], ["Ga", 0.3333, 0.1667, 0.3939], ["Ga", 0.5, 0.5, 0.3939], ["Ga", 0.6667, 0.8333, 0.3939], ["Ga", 0.5, 0.0, 0.3939], ["Ga", 0.6667, 0.3333, 0.3939], ["Ga", 0.8333, 0.6667, 0.3939], ["Ga", 0.8333, 0.1667, 0.3939], ["N", 0.1667, 0.6667, 0.3797], ["N", 0.3333, 1.0, 0.3797], ["N", 0.1667, 0.1667, 0.3797], ["N", 0.3333, 0.5, 0.3797], ["N", 0.5, 0.8333, 0.3797], ["N", 0.5, 0.3333, 0.3797], ["N", 0.6667, 0.6667, 0.3797], ["N", 0.8333, 1.0, 0.3797], ["N", 0.6667, 0.1667, 0.3797], ["N", 0.8333, 0.5, 0.3797], ["N", 0.0, 0.8333, 0.3797], ["N", 1.0, 0.3333, 0.3797], ["H", 0.3333, 1.0, 0.3569], ["H", 0.1667, 0.1667, 0.3569], ["H", 0.3333, 0.5, 0.3569], ["H", 0.5, 0.8333, 0.3569], ["H", 0.6667, 0.6667, 0.3569], ["H", 0.6667, 0.1667, 0.3569], ["H", 0.8333, 0.5, 0.3569], ["H", 0.0, 0.8333, 0.3569], ["H", 1.0, 0.3333, 0.3569], ["Ga", 0.9995, 0.5023, 0.9986], ["Ga", 0.1637, 0.8362, 0.0023], ["Ga", 0.9948, 0.9978, 0.9974], ["Ga", 0.1677, 0.3347, 0.0007], ["Ga", 0.3294, 0.6651, 0.9985], ["Ga", 0.328, 0.1666, 0.0042], ["Ga", 0.4988, 0.5007, 0.0008], ["Ga", 0.6632, 0.8413, 0.9944], ["Ga", 0.4961, 0.0048, 0.0019], ["Ga", 0.6685, 0.338, 0.9995], ["Ga", 0.8328, 0.6706, 0.9993], ["Ga", 0.8324, 0.1702, 0.0033], ["N", 0.1652, 0.6689, 0.0138], ["N", 0.3298, 0.0009, 0.0165], ["N", 0.1581, 0.1639, 0.0152], ["N", 0.3329, 0.5016, 0.0147], ["N", 0.4967, 0.8341, 0.0126], ["N", 0.5006, 0.3339, 0.0148], ["N", 0.6645, 0.6733, 0.0118], ["N", 0.829, 0.9983, 0.0135], ["N", 0.6655, 0.1709, 0.0148], ["N", 0.8348, 0.5043, 0.0142], ["N", 0.9967, 0.8367, 0.0148], ["N", 0.0019, 0.3385, 0.0149], ["Ga", 0.1666, 0.6664, 0.0575], ["Ga", 0.3329, 0.9997, 0.0591], ["Ga", 0.164, 0.1656, 0.0582], ["Ga", 0.3333, 0.5003, 0.0579], ["Ga", 0.5003, 0.8326, 0.0568], ["Ga", 0.5011, 0.3339, 0.0582], ["Ga", 0.6669, 0.6687, 0.0566], ["Ga", 0.8327, 0.9982, 0.0571], ["Ga", 0.6665, 0.1678, 0.0583], ["Ga", 0.8343, 0.5009, 0.0575], ["Ga", 0.9993, 0.8343, 0.0579], ["Ga", 0.001, 0.3349, 0.0581], ["N", 0.0, 0.5, 0.0722], ["N", 0.1667, 0.8333, 0.0722], ["N", 0.0, 0.0, 0.0722], ["N", 0.1667, 0.3333, 0.0722], ["N", 0.3333, 0.6667, 0.0722], ["N", 0.3333, 0.1667, 0.0722], ["N", 0.5, 0.5, 0.0722], ["N", 0.6667, 0.8333, 0.0722], ["N", 0.5, 0.0, 0.0722], ["N", 0.6667, 0.3333, 0.0722], ["N", 0.8333, 0.6667, 0.0722], ["N", 0.8333, 0.1667, 0.0722], ["Ga", 0.0, 0.5, 0.1158], ["Ga", 0.1667, 0.8333, 0.1158], ["Ga", 0.0, 0.0, 0.1158], ["Ga", 0.1667, 0.3333, 0.1158], ["Ga", 0.3333, 0.6667, 0.1158], ["Ga", 0.3333, 0.1667, 0.1158], ["Ga", 0.5, 0.5, 0.1158], ["Ga", 0.6667, 0.8333, 0.1158], ["Ga", 0.5, 0.0, 0.1158], ["Ga", 0.6667, 0.3333, 0.1158], ["Ga", 0.8333, 0.6667, 0.1158], ["Ga", 0.8333, 0.1667, 0.1158], ["N", 0.1667, 0.6667, 0.1301], ["N", 0.3333, 1.0, 0.1301], ["N", 0.1667, 0.1667, 0.1301], ["N", 0.3333, 0.5, 0.1301], ["N", 0.5, 0.8333, 0.1301], ["N", 0.5, 0.3333, 0.1301], ["N", 0.6667, 0.6667, 0.1301], ["N", 0.8333, 1.0, 0.1301], ["N", 0.6667, 0.1667, 0.1301], ["N", 0.8333, 0.5, 0.1301], ["N", 0.0, 0.8333, 0.1301], ["N", 1.0, 0.3333, 0.1301], ["Ga", 0.1667, 0.6667, 0.1737], ["Ga", 0.3333, 1.0, 0.1737], ["Ga", 0.1667, 0.1667, 0.1737], ["Ga", 0.3333, 0.5, 0.1737], ["Ga", 0.5, 0.8333, 0.1737], ["Ga", 0.5, 0.3333, 0.1737], ["Ga", 0.6667, 0.6667, 0.1737], ["Ga", 0.8333, 1.0, 0.1737], ["Ga", 0.6667, 0.1667, 0.1737], ["Ga", 0.8333, 0.5, 0.1737], ["Ga", 0.0, 0.8333, 0.1737], ["Ga", 1.0, 0.3333, 0.1737], ["N", 0.0, 0.5, 0.188], ["N", 0.1667, 0.8333, 0.188], ["N", 0.0, 0.0, 0.188], ["N", 0.1667, 0.3333, 0.188], ["N", 0.3333, 0.6667, 0.188], ["N", 0.3333, 0.1667, 0.188], ["N", 0.5, 0.5, 0.188], ["N", 0.6667, 0.8333, 0.188], ["N", 0.5, 0.0, 0.188], ["N", 0.6667, 0.3333, 0.188], ["N", 0.8333, 0.6667, 0.188], ["N", 0.8333, 0.1667, 0.188], ["Ga", 0.0, 0.5, 0.2316], ["Ga", 0.1667, 0.8333, 0.2316], ["Ga", 0.0, 0.0, 0.2316], ["Ga", 0.1667, 0.3333, 0.2316], ["Ga", 0.3333, 0.6667, 0.2316], ["Ga", 0.3333, 0.1667, 0.2316], ["Ga", 0.5, 0.5, 0.2316], ["Ga", 0.6667, 0.8333, 0.2316], ["Ga", 0.5, 0.0, 0.2316], ["Ga", 0.6667, 0.3333, 0.2316], ["Ga", 0.8333, 0.6667, 0.2316], ["Ga", 0.8333, 0.1667, 0.2316], ["N", 0.1667, 0.6667, 0.2459], ["N", 0.3333, 1.0, 0.2459], ["N", 0.1667, 0.1667, 0.2459], ["N", 0.3333, 0.5, 0.2459], ["N", 0.5, 0.8333, 0.2459], ["N", 0.5, 0.3333, 0.2459], ["N", 0.6667, 0.6667, 0.2459], ["N", 0.8333, 1.0, 0.2459], ["N", 0.6667, 0.1667, 0.2459], ["N", 0.8333, 0.5, 0.2459], ["N", 0.0, 0.8333, 0.2459], ["N", 1.0, 0.3333, 0.2459], ["H", 0.3333, 1.0, 0.2686], ["H", 0.1667, 0.1667, 0.2686], ["H", 0.3333, 0.5, 0.2686], ["H", 0.5, 0.8333, 0.2686], ["H", 0.6667, 0.6667, 0.2686], ["H", 0.6667, 0.1667, 0.2686], ["H", 0.8333, 0.5, 0.2686], ["H", 0.0, 0.8333, 0.2686], ["H", 1.0, 0.3333, 0.2686], ["Ti", 0.3174, 0.0259, 0.9395], ["Ti", 0.6922, 0.6769, 0.8012], ["O", 0.3743, 0.8774, 0.9139], ["Ti", 0.4111, 0.0356, 0.6884], ["O", 0.0385, 0.2112, 0.7238], ["O", 0.1127, 0.7781, 0.861], ["N", 0.8919, 0.3375, 0.7984], ["N", 0.4849, 0.0319, 0.9604], ["O", 0.6753, 0.1187, 0.7744], ["Ti", 0.4972, 0.02, 0.7514], ["O", 0.9699, 0.4584, 0.6643], ["O", 0.3289, 0.8913, 0.7199], ["O", 0.0507, 0.9753, 0.8398], ["N", 0.3163, 0.5824, 0.7337], ["O", 0.7613, 0.6057, 0.7728], ["O", 0.6158, 0.8028, 0.6639], ["Nb", 0.9926, 0.1736, 0.9426], ["O", 0.883, 0.6873, 0.6658], ["O", 0.7809, 0.7588, 0.839], ["O", 0.9877, 0.6781, 0.9123], ["Nb", 0.5568, 0.9688, 0.9309], ["O", 0.5719, 0.7614, 0.8112], ["N", 0.6557, 0.877, 0.951], ["Ti", 0.3493, 0.3307, 0.9398], ["Ti", 0.7697, 0.8893, 0.9177], ["O", 0.8655, 0.7853, 0.724], ["O", 0.3871, 0.0563, 0.8656], ["O", 0.0656, 0.2277, 0.8163], ["O", 0.421, 0.2164, 0.9165], ["N", 0.1743, 0.3238, 0.9576], ["Ti", 0.6717, 0.5679, 0.8637], ["O", 0.5063, 0.4902, 0.6664], ["Ti", 0.2139, 0.3656, 0.7342], ["O", 0.4057, 0.1837, 0.6647], ["O", 0.0845, 0.0263, 0.7747], ["Nb", 0.405, 0.6627, 0.7705], ["O", 0.8087, 0.1029, 0.6669], ["N", 0.9763, 0.9906, 0.9523], ["O", 0.6376, 0.8742, 0.8899], ["N", 0.5839, 0.0459, 0.7142], ["O", 0.6299, 0.2701, 0.8483], ["Nb", 0.6809, 0.6295, 0.7373], ["O", 0.1029, 0.9952, 0.7206], ["O", 0.0108, 0.5006, 0.9568], ["O", 0.1677, 0.8729, 0.9613], ["O", 0.4009, 0.8172, 0.8558], ["Ti", 0.9546, 0.814, 0.8603], ["O", 0.8508, 0.1814, 0.9622], ["Nb", 0.1014, 0.4201, 0.8147], ["O", 0.322, 0.2126, 0.8173], ["Ti", 0.2883, 0.8773, 0.8778], ["O", 0.0251, 0.3181, 0.9115], ["O", 0.9963, 0.9785, 0.667], ["O", 0.6821, 0.3633, 0.6694], ["O", 0.2995, 0.6288, 0.9581], ["Ti", 0.1345, 0.1138, 0.8121], ["O", 0.7695, 0.8348, 0.7724], ["O", 0.5332, 0.634, 0.8655], ["Ti", 0.5631, 0.8298, 0.8508], ["Ti", 0.157, 0.5061, 0.9353], ["Ti", 0.679, 0.9455, 0.7867], ["O", 0.1646, 0.596, 0.8996], ["O", 0.6085, 0.5062, 0.822], ["Ti", 0.7192, 0.2152, 0.8157], ["O", 0.5117, 0.9868, 0.6629], ["O", 0.8955, 0.842, 0.8974], ["O", 0.842, 0.2299, 0.8518], ["N", 0.0353, 0.6646, 0.7096], ["N", 0.3212, 0.6615, 0.6718], ["N", 0.8695, 0.3476, 0.7255], ["O", 0.5894, 0.7398, 0.7174], ["O", 0.2466, 0.435, 0.8444], ["O", 0.0993, 0.3785, 0.7676], ["O", 0.6807, 0.536, 0.905], ["Ti", 0.375, 0.4594, 0.8702], ["O", 0.8552, 0.6072, 0.8592], ["Ti", 0.2648, 0.1045, 0.7448], ["O", 0.4297, 0.1851, 0.7175], ["O", 0.0477, 0.5072, 0.843], ["Nb", 0.4212, 0.5911, 0.6943], ["Nb", 0.9025, 0.2647, 0.7592], ["O", 0.8239, 0.9862, 0.7135], ["Ti", 0.5332, 0.3635, 0.692], ["N", 0.857, 0.4216, 0.8986], ["Nb", 0.8368, 0.2429, 0.8915], ["Ti", 0.9349, 0.9634, 0.7461], ["Ti", 0.5121, 0.3101, 0.8227], ["Nb", 0.8782, 0.4775, 0.6975], ["O", 0.601, 0.2738, 0.7952], ["N", 0.8618, 0.6873, 0.9575], ["N", 0.2027, 0.8663, 0.6706], ["Ti", 0.0132, 0.5774, 0.8781], ["O", 0.2587, 0.5912, 0.7984], ["O", 0.0834, 0.2558, 0.6605], ["N", 0.6344, 0.1348, 0.9037], ["O", 0.2888, 0.2754, 0.7541], ["O", 0.7017, 0.3793, 0.959], ["O", 0.5323, 0.5916, 0.7712], ["Nb", 0.6614, 0.9514, 0.6924], ["Ti", 0.0073, 0.813, 0.6919], ["O", 0.4802, 0.4637, 0.9603], ["O", 0.351, 0.0386, 0.768], ["Ti", 0.5233, 0.2062, 0.8849], ["O", 0.2986, 0.1566, 0.9631], ["N", 0.5, 0.8626, 0.7663], ["Ti", 0.2204, 0.7377, 0.6963], ["O", 0.3159, 0.4208, 0.908], ["O", 0.4877, 0.3726, 0.8665], ["O", 0.664, 0.0079, 0.8252], ["O", 0.7216, 0.5016, 0.7141], ["O", 0.8662, 0.0737, 0.7679], ["Nb", 0.8068, 0.5204, 0.9317], ["O", 0.2765, 0.3957, 0.6962], ["Ti", 0.0102, 0.8314, 0.9351], ["O", 0.8624, 0.0744, 0.9076], ["O", 0.192, 0.9522, 0.9085], ["O", 0.5054, 0.4763, 0.721], ["Ti", 0.9811, 0.1238, 0.6853]]}, "structure_after_r2scan": {"lattice_angstrom": [[9.567, 5.524, 0.0], [-9.567, 5.524, 0.0], [0.0, 0.0, 44.854]], "sites_fractional": [["Ga", 0.9984, 0.4967, 0.6247], ["Ga", 0.171, 0.8372, 0.6275], ["Ga", 0.0016, 0.9966, 0.6251], ["Ga", 0.1618, 0.3258, 0.6244], ["Ga", 0.3313, 0.666, 0.6291], ["Ga", 0.342, 0.1678, 0.6251], ["Ga", 0.5003, 0.4979, 0.6253], ["Ga", 0.6635, 0.8309, 0.6243], ["Ga", 0.5009, 0.9972, 0.6218], ["Ga", 0.6687, 0.3353, 0.6271], ["Ga", 0.8376, 0.6677, 0.6253], ["Ga", 0.8345, 0.1646, 0.625], ["N", 0.1667, 0.6667, 0.6127], ["N", 0.3347, 0.9993, 0.6103], ["N", 0.1716, 0.1627, 0.6113], ["N", 0.3306, 0.4976, 0.613], ["N", 0.4952, 0.8267, 0.6101], ["N", 0.5049, 0.336, 0.6106], ["N", 0.6682, 0.6655, 0.6119], ["N", 0.8339, 0.9977, 0.6111], ["N", 0.6699, 0.1694, 0.6116], ["N", 0.833, 0.4996, 0.6111], ["N", 0.0042, 0.8329, 0.6109], ["N", 0.9979, 0.3306, 0.6103], ["Ga", 0.1673, 0.6674, 0.5687], ["Ga", 0.3324, 0.9996, 0.5673], ["Ga", 0.1676, 0.1658, 0.5678], ["Ga", 0.3329, 0.5004, 0.5685], ["Ga", 0.4985, 0.8314, 0.5673], ["Ga", 0.501, 0.3337, 0.5676], ["Ga", 0.6672, 0.6664, 0.5679], ["Ga", 0.8336, 0.9998, 0.5676], ["Ga", 0.6678, 0.1683, 0.5678], ["Ga", 0.8329, 0.4998, 0.5679], ["Ga", 0.0011, 0.8333, 0.5678], ["Ga", 0.9995, 0.3331, 0.5672], ["N", 0.0, 0.5, 0.5534], ["N", 0.1667, 0.8333, 0.5534], ["N", 0.0, 0.0, 0.5534], ["N", 0.1667, 0.3333, 0.5534], ["N", 0.3333, 0.6667, 0.5534], ["N", 0.3333, 0.1667, 0.5534], ["N", 0.5, 0.5, 0.5534], ["N", 0.6667, 0.8333, 0.5534], ["N", 0.5, 0.0, 0.5534], ["N", 0.6667, 0.3333, 0.5534], ["N", 0.8333, 0.6667, 0.5534], ["N", 0.8333, 0.1667, 0.5534], ["Ga", 0.0, 0.5, 0.5097], ["Ga", 0.1667, 0.8333, 0.5097], ["Ga", 0.0, 0.0, 0.5097], ["Ga", 0.1667, 0.3333, 0.5097], ["Ga", 0.3333, 0.6667, 0.5097], ["Ga", 0.3333, 0.1667, 0.5097], ["Ga", 0.5, 0.5, 0.5097], ["Ga", 0.6667, 0.8333, 0.5097], ["Ga", 0.5, 0.0, 0.5097], ["Ga", 0.6667, 0.3333, 0.5097], ["Ga", 0.8333, 0.6667, 0.5097], ["Ga", 0.8333, 0.1667, 0.5097], ["N", 0.1667, 0.6667, 0.4955], ["N", 0.3333, 1.0, 0.4955], ["N", 0.1667, 0.1667, 0.4955], ["N", 0.3333, 0.5, 0.4955], ["N", 0.5, 0.8333, 0.4955], ["N", 0.5, 0.3333, 0.4955], ["N", 0.6667, 0.6667, 0.4955], ["N", 0.8333, 1.0, 0.4955], ["N", 0.6667, 0.1667, 0.4955], ["N", 0.8333, 0.5, 0.4955], ["N", 0.0, 0.8333, 0.4955], ["N", 1.0, 0.3333, 0.4955], ["Ga", 0.1667, 0.6667, 0.4518], ["Ga", 0.3333, 1.0, 0.4518], ["Ga", 0.1667, 0.1667, 0.4518], ["Ga", 0.3333, 0.5, 0.4518], ["Ga", 0.5, 0.8333, 0.4518], ["Ga", 0.5, 0.3333, 0.4518], ["Ga", 0.6667, 0.6667, 0.4518], ["Ga", 0.8333, 1.0, 0.4518], ["Ga", 0.6667, 0.1667, 0.4518], ["Ga", 0.8333, 0.5, 0.4518], ["Ga", 0.0, 0.8333, 0.4518], ["Ga", 1.0, 0.3333, 0.4518], ["N", 0.0, 0.5, 0.4376], ["N", 0.1667, 0.8333, 0.4376], ["N", 0.0, 0.0, 0.4376], ["N", 0.1667, 0.3333, 0.4376], ["N", 0.3333, 0.6667, 0.4376], ["N", 0.3333, 0.1667, 0.4376], ["N", 0.5, 0.5, 0.4376], ["N", 0.6667, 0.8333, 0.4376], ["N", 0.5, 0.0, 0.4376], ["N", 0.6667, 0.3333, 0.4376], ["N", 0.8333, 0.6667, 0.4376], ["N", 0.8333, 0.1667, 0.4376], ["Ga", 0.0, 0.5, 0.3939], ["Ga", 0.1667, 0.8333, 0.3939], ["Ga", 0.0, 0.0, 0.3939], ["Ga", 0.1667, 0.3333, 0.3939], ["Ga", 0.3333, 0.6667, 0.3939], ["Ga", 0.3333, 0.1667, 0.3939], ["Ga", 0.5, 0.5, 0.3939], ["Ga", 0.6667, 0.8333, 0.3939], ["Ga", 0.5, 0.0, 0.3939], ["Ga", 0.6667, 0.3333, 0.3939], ["Ga", 0.8333, 0.6667, 0.3939], ["Ga", 0.8333, 0.1667, 0.3939], ["N", 0.1667, 0.6667, 0.3797], ["N", 0.3333, 1.0, 0.3797], ["N", 0.1667, 0.1667, 0.3797], ["N", 0.3333, 0.5, 0.3797], ["N", 0.5, 0.8333, 0.3797], ["N", 0.5, 0.3333, 0.3797], ["N", 0.6667, 0.6667, 0.3797], ["N", 0.8333, 1.0, 0.3797], ["N", 0.6667, 0.1667, 0.3797], ["N", 0.8333, 0.5, 0.3797], ["N", 0.0, 0.8333, 0.3797], ["N", 1.0, 0.3333, 0.3797], ["H", 0.3333, 1.0, 0.3569], ["H", 0.1667, 0.1667, 0.3569], ["H", 0.3333, 0.5, 0.3569], ["H", 0.5, 0.8333, 0.3569], ["H", 0.6667, 0.6667, 0.3569], ["H", 0.6667, 0.1667, 0.3569], ["H", 0.8333, 0.5, 0.3569], ["H", 0.0, 0.8333, 0.3569], ["H", 1.0, 0.3333, 0.3569], ["Ga", 0.0016, 0.5014, 0.9985], ["Ga", 0.1654, 0.8363, 0.002], ["Ga", 0.9962, 0.9972, 0.9973], ["Ga", 0.169, 0.3336, 0.0008], ["Ga", 0.3308, 0.6644, 0.9985], ["Ga", 0.3293, 0.1662, 0.0041], ["Ga", 0.5001, 0.5002, 0.001], ["Ga", 0.6639, 0.8407, 0.9947], ["Ga", 0.4978, 0.0045, 0.0015], ["Ga", 0.6703, 0.3377, 0.9995], ["Ga", 0.8339, 0.6692, 0.9989], ["Ga", 0.8342, 0.1698, 0.0035], ["N", 0.1667, 0.6689, 0.0136], ["N", 0.3314, 0.0007, 0.0163], ["N", 0.1597, 0.1631, 0.0154], ["N", 0.3344, 0.5013, 0.0147], ["N", 0.4976, 0.8339, 0.0127], ["N", 0.5021, 0.3336, 0.0148], ["N", 0.6662, 0.6728, 0.0118], ["N", 0.8304, 0.998, 0.0136], ["N", 0.6672, 0.1707, 0.0148], ["N", 0.8367, 0.5038, 0.0141], ["N", 0.9981, 0.8359, 0.0145], ["N", 0.0037, 0.3382, 0.015], ["Ga", 0.1666, 0.6664, 0.0574], ["Ga", 0.333, 0.9996, 0.059], ["Ga", 0.1642, 0.1656, 0.0583], ["Ga", 0.3333, 0.5002, 0.0579], ["Ga", 0.5002, 0.8326, 0.0568], ["Ga", 0.5012, 0.3338, 0.0582], ["Ga", 0.6672, 0.6687, 0.0566], ["Ga", 0.8328, 0.9982, 0.0572], ["Ga", 0.6666, 0.1677, 0.0582], ["Ga", 0.8345, 0.501, 0.0574], ["Ga", 0.9994, 0.8342, 0.0577], ["Ga", 0.0013, 0.335, 0.0581], ["N", 0.0, 0.5, 0.0722], ["N", 0.1667, 0.8333, 0.0722], ["N", 0.0, 0.0, 0.0722], ["N", 0.1667, 0.3333, 0.0722], ["N", 0.3333, 0.6667, 0.0722], ["N", 0.3333, 0.1667, 0.0722], ["N", 0.5, 0.5, 0.0722], ["N", 0.6667, 0.8333, 0.0722], ["N", 0.5, 0.0, 0.0722], ["N", 0.6667, 0.3333, 0.0722], ["N", 0.8333, 0.6667, 0.0722], ["N", 0.8333, 0.1667, 0.0722], ["Ga", 0.0, 0.5, 0.1158], ["Ga", 0.1667, 0.8333, 0.1158], ["Ga", 0.0, 0.0, 0.1158], ["Ga", 0.1667, 0.3333, 0.1158], ["Ga", 0.3333, 0.6667, 0.1158], ["Ga", 0.3333, 0.1667, 0.1158], ["Ga", 0.5, 0.5, 0.1158], ["Ga", 0.6667, 0.8333, 0.1158], ["Ga", 0.5, 0.0, 0.1158], ["Ga", 0.6667, 0.3333, 0.1158], ["Ga", 0.8333, 0.6667, 0.1158], ["Ga", 0.8333, 0.1667, 0.1158], ["N", 0.1667, 0.6667, 0.1301], ["N", 0.3333, 1.0, 0.1301], ["N", 0.1667, 0.1667, 0.1301], ["N", 0.3333, 0.5, 0.1301], ["N", 0.5, 0.8333, 0.1301], ["N", 0.5, 0.3333, 0.1301], ["N", 0.6667, 0.6667, 0.1301], ["N", 0.8333, 1.0, 0.1301], ["N", 0.6667, 0.1667, 0.1301], ["N", 0.8333, 0.5, 0.1301], ["N", 0.0, 0.8333, 0.1301], ["N", 1.0, 0.3333, 0.1301], ["Ga", 0.1667, 0.6667, 0.1737], ["Ga", 0.3333, 1.0, 0.1737], ["Ga", 0.1667, 0.1667, 0.1737], ["Ga", 0.3333, 0.5, 0.1737], ["Ga", 0.5, 0.8333, 0.1737], ["Ga", 0.5, 0.3333, 0.1737], ["Ga", 0.6667, 0.6667, 0.1737], ["Ga", 0.8333, 1.0, 0.1737], ["Ga", 0.6667, 0.1667, 0.1737], ["Ga", 0.8333, 0.5, 0.1737], ["Ga", 0.0, 0.8333, 0.1737], ["Ga", 1.0, 0.3333, 0.1737], ["N", 0.0, 0.5, 0.188], ["N", 0.1667, 0.8333, 0.188], ["N", 0.0, 0.0, 0.188], ["N", 0.1667, 0.3333, 0.188], ["N", 0.3333, 0.6667, 0.188], ["N", 0.3333, 0.1667, 0.188], ["N", 0.5, 0.5, 0.188], ["N", 0.6667, 0.8333, 0.188], ["N", 0.5, 0.0, 0.188], ["N", 0.6667, 0.3333, 0.188], ["N", 0.8333, 0.6667, 0.188], ["N", 0.8333, 0.1667, 0.188], ["Ga", 0.0, 0.5, 0.2316], ["Ga", 0.1667, 0.8333, 0.2316], ["Ga", 0.0, 0.0, 0.2316], ["Ga", 0.1667, 0.3333, 0.2316], ["Ga", 0.3333, 0.6667, 0.2316], ["Ga", 0.3333, 0.1667, 0.2316], ["Ga", 0.5, 0.5, 0.2316], ["Ga", 0.6667, 0.8333, 0.2316], ["Ga", 0.5, 0.0, 0.2316], ["Ga", 0.6667, 0.3333, 0.2316], ["Ga", 0.8333, 0.6667, 0.2316], ["Ga", 0.8333, 0.1667, 0.2316], ["N", 0.1667, 0.6667, 0.2459], ["N", 0.3333, 1.0, 0.2459], ["N", 0.1667, 0.1667, 0.2459], ["N", 0.3333, 0.5, 0.2459], ["N", 0.5, 0.8333, 0.2459], ["N", 0.5, 0.3333, 0.2459], ["N", 0.6667, 0.6667, 0.2459], ["N", 0.8333, 1.0, 0.2459], ["N", 0.6667, 0.1667, 0.2459], ["N", 0.8333, 0.5, 0.2459], ["N", 0.0, 0.8333, 0.2459], ["N", 1.0, 0.3333, 0.2459], ["H", 0.3333, 1.0, 0.2686], ["H", 0.1667, 0.1667, 0.2686], ["H", 0.3333, 0.5, 0.2686], ["H", 0.5, 0.8333, 0.2686], ["H", 0.6667, 0.6667, 0.2686], ["H", 0.6667, 0.1667, 0.2686], ["H", 0.8333, 0.5, 0.2686], ["H", 0.0, 0.8333, 0.2686], ["H", 1.0, 0.3333, 0.2686], ["Ti", 0.3205, 0.0237, 0.9394], ["Ti", 0.6819, 0.6642, 0.8012], ["O", 0.3746, 0.8809, 0.9131], ["Ti", 0.4045, 0.0338, 0.6889], ["O", 0.0195, 0.2213, 0.7239], ["O", 0.1148, 0.7776, 0.861], ["N", 0.8805, 0.3278, 0.7989], ["N", 0.4853, 0.028, 0.9602], ["O", 0.6727, 0.1129, 0.7736], ["Ti", 0.4881, 0.0151, 0.7521], ["O", 0.9729, 0.4644, 0.665], ["O", 0.3247, 0.8841, 0.7192], ["O", 0.04, 0.9654, 0.8396], ["N", 0.3066, 0.5747, 0.7359], ["O", 0.7524, 0.5963, 0.7728], ["O", 0.6255, 0.8244, 0.6643], ["Nb", 0.9956, 0.1705, 0.9427], ["O", 0.8731, 0.6821, 0.6659], ["O", 0.772, 0.7436, 0.8395], ["O", 0.9908, 0.6765, 0.912], ["Nb", 0.5565, 0.9641, 0.9304], ["O", 0.5638, 0.7526, 0.8112], ["N", 0.6562, 0.8747, 0.9514], ["Ti", 0.3541, 0.3298, 0.94], ["Ti", 0.7684, 0.884, 0.9176], ["O", 0.8555, 0.7782, 0.7243], ["O", 0.3974, 0.0671, 0.864], ["O", 0.0553, 0.2159, 0.8152], ["O", 0.4261, 0.2144, 0.9171], ["N", 0.1774, 0.3213, 0.9581], ["Ti", 0.6682, 0.5536, 0.8628], ["O", 0.4948, 0.485, 0.667], ["Ti", 0.197, 0.3607, 0.7364], ["O", 0.401, 0.1825, 0.6645], ["O", 0.0694, 0.0054, 0.7744], ["Nb", 0.4008, 0.6583, 0.7728], ["O", 0.8157, 0.1225, 0.6671], ["N", 0.9799, 0.9886, 0.9524], ["O", 0.6353, 0.868, 0.8904], ["N", 0.5756, 0.0549, 0.7145], ["O", 0.6434, 0.2894, 0.851], ["Nb", 0.6674, 0.6167, 0.7373], ["O", 0.0859, 0.0037, 0.7188], ["O", 0.0167, 0.4971, 0.9568], ["O", 0.1698, 0.8712, 0.961], ["O", 0.4018, 0.8175, 0.8565], ["Ti", 0.9494, 0.8046, 0.8607], ["O", 0.8569, 0.1816, 0.9626], ["Nb", 0.0914, 0.409, 0.8149], ["O", 0.3084, 0.2022, 0.8175], ["Ti", 0.2898, 0.8896, 0.8774], ["O", 0.0333, 0.3109, 0.911], ["O", 0.983, 0.9707, 0.6664], ["O", 0.6788, 0.362, 0.6688], ["O", 0.3045, 0.6284, 0.958], ["Ti", 0.122, 0.1006, 0.8112], ["O", 0.7584, 0.8251, 0.7731], ["O", 0.5292, 0.6249, 0.8651], ["Ti", 0.5586, 0.822, 0.8511], ["Ti", 0.1634, 0.502, 0.9355], ["Ti", 0.6746, 0.941, 0.7869], ["O", 0.168, 0.5888, 0.8996], ["O", 0.6017, 0.4905, 0.8217], ["Ti", 0.7163, 0.2074, 0.8182], ["O", 0.5109, 0.9945, 0.6627], ["O", 0.8944, 0.8361, 0.8981], ["O", 0.8456, 0.2236, 0.8522], ["N", 0.0268, 0.6665, 0.7096], ["N", 0.3193, 0.6593, 0.6724], ["N", 0.8575, 0.3524, 0.7266], ["O", 0.5802, 0.7168, 0.7178], ["O", 0.2338, 0.4209, 0.8452], ["O", 0.0842, 0.3772, 0.7688], ["O", 0.6794, 0.5181, 0.9043], ["Ti", 0.3683, 0.4542, 0.8705], ["O", 0.856, 0.6022, 0.8595], ["Ti", 0.2514, 0.0996, 0.7441], ["O", 0.4095, 0.1781, 0.7172], ["O", 0.0435, 0.5041, 0.8426], ["Nb", 0.404, 0.5791, 0.6975], ["Nb", 0.8853, 0.2563, 0.7581], ["O", 0.8139, 0.9859, 0.7131], ["Ti", 0.5244, 0.36, 0.6913], ["N", 0.8669, 0.4192, 0.899], ["Nb", 0.8438, 0.2397, 0.8919], ["Ti", 0.9199, 0.9516, 0.7469], ["Ti", 0.496, 0.2935, 0.8251], ["Nb", 0.8716, 0.4793, 0.6969], ["O", 0.5735, 0.2334, 0.7996], ["N", 0.8629, 0.6822, 0.9572], ["N", 0.1959, 0.8672, 0.6704], ["Ti", 0.0218, 0.5775, 0.878], ["O", 0.2545, 0.5833, 0.7998], ["O", 0.0877, 0.2495, 0.661], ["N", 0.6408, 0.1323, 0.9043], ["O", 0.2645, 0.262, 0.7562], ["O", 0.7058, 0.3751, 0.959], ["O", 0.5212, 0.5785, 0.7721], ["Nb", 0.6647, 0.9742, 0.6902], ["Ti", 0.9941, 0.8108, 0.6919], ["O", 0.4844, 0.4632, 0.9604], ["O", 0.3371, 0.0296, 0.7668], ["Ti", 0.5341, 0.2098, 0.886], ["O", 0.302, 0.1552, 0.9631], ["N", 0.4953, 0.8576, 0.7664], ["Ti", 0.2113, 0.7362, 0.695], ["O", 0.3185, 0.4216, 0.9091], ["O", 0.4747, 0.3636, 0.8669], ["O", 0.6617, 0.0012, 0.8257], ["O", 0.7122, 0.5003, 0.7122], ["O", 0.8613, 0.0665, 0.7679], ["Nb", 0.8102, 0.5125, 0.9311], ["O", 0.2615, 0.3861, 0.6984], ["Ti", 0.0097, 0.8249, 0.9351], ["O", 0.8629, 0.0687, 0.9078], ["O", 0.1963, 0.9543, 0.9073], ["O", 0.4906, 0.4557, 0.7225], ["Ti", 0.9821, 0.1222, 0.6863]]}, "definitions": "The barrier for holes is the channel's valence edge less the insulator's, and that for electrons is the insulator's conduction edge less the channel's. By our own rule, the glass's valence edge passes over one filled level for every 20 anions, which in oxides usually puts it 0.2 to 0.7 eV under the highest, and with nitrogen can put it further. Its conduction edge passes over up to as many empty levels that are spread over fewer than ten atoms.", "run_times": ["r²SCAN and HSE06 on the channel's crystal (4 atoms): 11 s on 16 vCPUs (Intel Xeon).", "melt, quench and vibrations of the glass with PET-MAD, 6 runs (109 atoms): 2,332 to 2,613 s each on 4 vCPUs (AMD EPYC).", "r²SCAN relaxation of the glass in the DFT code, 6 runs (109 atoms): 186 to 731 s each on 16 vCPUs (AMD EPYC, Intel Xeon).", "levels of the glass in the DFT code, once with HSE06 and twice with dielectric-dependent PBE0, 6 runs (109 atoms): 435 to 658 s each on 16 vCPUs (Intel Xeon).", "melt and quench of the insulator on the channel with PET-MAD, 10 runs (286 atoms): 554 to 1,786 s each on 16 vCPUs (AMD EPYC, Intel Xeon).", "r²SCAN relaxation of the stack in the DFT code, 10 runs (376 atoms): 370 to 1,316 s each on 16 vCPUs (AMD EPYC, Intel Xeon)."]}